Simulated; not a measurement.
{"property": "adsorption energy", "adsorbate": "GaMe3", "adsorbate_name": "trimethylgallium", "adsorbate_formula": "C3H9Ga", "surface": "bare anatase TiO₂(101)", "series": ["Adsorption of compounds of Ga on bare anatase TiO₂(101), changing the ligands", "Adsorption of the compounds MMe3 on bare anatase TiO₂(101), changing the central atom M", "Adsorption of GaMe3 on bare oxides, changing the oxide", "Adsorption of GaMe3 on bare TiO₂ and SrTiO₃, changing the form and face"], "definition": "The energy of the slab with one adsorbate, less those of the relaxed clean slab and the free adsorbate, so that a negative one means binding. It has no zero-point, thermal or spin–orbit term.", "method": "Plane-wave PAW DFT, with a dipole correction and Gaussian smearing of 0.01 eV, extrapolated to none. r²SCAN+rVV10 relaxed the slabs at a cutoff of 570 eV with the Γ point. rev-vdW-DF2, RPBE-D3, HSE06-D3 and ωB97M-V are self-consistent single points on those structures, at 510 eV (570 for ωB97M-V). D3 is the dftd3 library's, with zero damping for RPBE and Becke–Johnson damping for HSE06. The free adsorbate is in a box, at Γ, relaxed from a conformer that the learned potential OrbMol chose. The DFT code's cutoffs are the middle of a smooth edge, and its single points have its search for lower electronic states. The slab's runs have no spin, and that with the adsorbate was tested for a magnetic state.", "slab": "The slab was cut from the bulk crystal, with 4 corrugated layers, of which the lowest is held. Its back is bare and relaxed. Its cell has 96 O and 48 Ti, and one adsorbate on one side, which is 0.86 per nm².", "search": "The learned potential PET-MAD with D3 and another learned potential proposed poses from 240 starts and 48 further moves. DFT took a few steps in 10 trials, and went on to relax 5. The search was for the whole molecule, and didn't look for its reactions, whose products may lie much lower. Starts were put in contact, so a barrier may lie between the gas and a structure here.", "known_errors": "Against 25 measured energies of small molecules on bare MgO, TiO₂ and ZnO, r²SCAN+rVV10 passed our check. It missed them by 0.12 eV on average (20% of their mean), always binding too strongly, and changes between like cases by 0.08 eV (23%). The other methods' errors in the energies were 9% in rev-vdW-DF2, 17% in RPBE-D3, 24% in HSE06-D3 and 19% in ωB97M-V. None of those adsorbates had Ga, so this case counts as unchecked. In 76 adsorptions of molecules on silicon and, less often, its oxide and nitride, mostly weak ones, the mean differences from our values corrected to CCSD(T) were 8% (0.05 eV) for r²SCAN+rVV10, 10% for rev-vdW-DF2, 12% for ωB97M-V, 15% for RPBE-D3 and 17% for HSE06-D3. In 70 random cases, two searches that were at least as thorough as this one differed by over 0.05 eV in five (by up to 1.2 eV, or about 50%), and in a sixth only one of them found a minimum with the molecule whole. So a lower structure is missed in a few per cent or more. In 25 cases, 1.3 to 2 times the area moved the energy by 0.02 eV on average (1%), and 0.19 at most. In 27 cases on nine crystalline faces, a slab half as thick again moved it by 0.01 eV on average (1%) and 0.08 at most, but on rutile TiO₂(110) the thickness moved it by up to 0.3 eV (12%).", "adsorption_energy_eV": {"r²SCAN+rVV10": -1.13, "rev-vdW-DF2": -0.85, "RPBE-D3": -1.0, "HSE06-D3": -1.21, "ωB97M-V": -1.11}, "agreement": "The 5 functionals agree on the sign. They span 0.36 eV, or 32% of r²SCAN+rVV10's value.", "log10_of_the_desorption_rate_per_s": {"about": "Only an estimate, which takes the binding energy for the barrier. Its prefactor of 1e16 per second is assumed, and could be off by two or three powers of ten. Each 0.1 eV of error in the energy is about another, and r²SCAN+rVV10 mostly binds too strongly, so the true rate is probably higher, and may lie outside the range. A reaction may come first.", "150 °C": {"r²SCAN+rVV10": 3, "range_over_the_functionals": [2, 6]}, "300 °C": {"r²SCAN+rVV10": 6, "range_over_the_functionals": [5, 9]}}, "in_r²SCAN+rVV10": {"geometry": {"about": "A bond here is a distance within 0.4 Å of the sum of two covalent radii, or 0.3 Å with H.", "binding": "Its Ga is bonded to 1 O of the surface.", "bonds_to_the_surface": {"adsorbate Ga (which had bonds to 3 C) to surface O (which had bonds to 2 Ti)": {"ang": [2.13], "bond_index_ICOBI": [0.35]}}, "height_of_its_lowest_C_over_the_outermost_O_ang": 1.82, "its_most_changed_bonds_free_and_adsorbed_ang": {"Ga–C": [[1.96, 1.99], [1.96, 1.989], [1.96, 1.967]], "C–H": [[1.09, 1.1], [1.093, 1.1], [1.094, 1.091], [1.09, 1.093]]}, "angles_free_and_adsorbed_deg": {"at its bonded Ga": [[119.9, 120.0, 120.1], [112.0, 121.0, 121.0]]}, "largest_move_in_the_slab_but_for_H_ang": {"Ti": 0.13}, "shortest_distance_to_its_periodic_images_ang": 5.91}, "parts_of_the_energy_eV": {"straining_the_slab": 0.19, "straining_the_adsorbate": 0.23, "between_its_periodic_images_without_the_slab": 0.0, "joining_the_two_in_those_shapes": -1.55}, "rVV10's_term_within_the_whole_eV": -0.41, "bader_charges_e": {"net_on_the_adsorbate's_atoms": 0.02, "at_its_closest_bonds_before_and_after": {"adsorbate Ga (which had bonds to 3 C)": [1.31, 1.41], "surface O (which had bonds to 2 Ti)": [-1.04, -1.15]}}, "dipole_of_the_free_adsorbate_debye": 0.0, "shift_of_the_vacuum_level_on_adsorption_eV": 0.11, "other_relaxed_structures": [{"binding": "Its Ga is bonded to 1 O of the surface; 1 of its C is bonded to 1 Ti of the surface.", "closest_bonds": ["adsorbate Ga (which had bonds to 3 C) to surface O (which had bonds to 2 Ti), 2.01 Å", "adsorbate C (which had bonds to 1 Ga and 3 H) to surface Ti (which had bonds to 5 O), 2.53 Å"], "energy_from_the_same_zero_eV": -1.02}, {"binding": "Its Ga is near enough to the surface's Ti for a long or partial bond.", "closest_bonds": ["adsorbate Ga (which had bonds to 3 C) to surface Ti (which had bonds to 5 O), 3.29 Å"], "energy_from_the_same_zero_eV": -0.85}], "structure": {"about": "In Å, from the slab's nearest atom, with z along the outward normal.", "cell_ang": [[11.325, 0.0, 0.0], [0.0, 10.247, 0.0], [0.0, 0.0, 34.0]], "adsorbate": ["Ga 0.00 0.89 1.94", "C -0.01 -0.84 2.87", "H -0.01 -0.73 3.95", "H 0.88 -1.43 2.61", "H -0.90 -1.42 2.60", "C -1.65 2.00 1.84", "H -2.39 1.56 1.16", "H -1.39 3.03 1.55", "H -2.15 2.10 2.80", "C 1.65 1.99 1.84", "H 2.14 2.09 2.81", "H 2.39 1.55 1.17", "H 1.40 3.03 1.56"], "nearest_atoms_of_the_slab": ["O 0.00 0.00 0.00", "Ti -1.91 3.45 -0.78", "O 3.78 -0.05 -0.01", "O -3.78 -0.05 -0.01", "Ti 1.91 3.45 -0.79", "O -1.88 5.08 0.05", "O 1.88 5.08 0.05", "O 0.00 2.97 -0.71", "O -1.89 1.52 -1.45", "O 1.89 1.52 -1.45", "O -3.79 2.95 -0.64", "O 3.79 2.95 -0.64", "Ti -3.78 1.12 -1.44", "Ti 3.78 1.12 -1.44", "Ti 0.00 1.17 -1.50", "O -1.89 -2.15 -0.63", "O 1.89 -2.15 -0.63", "Ti 0.00 -1.65 -0.86"]}}, "orbital_levels_from_the_vacuum_eV": {"about": "A thin slab's edges differ from a thick crystal's, and may be those of either face. An empty level within 1.2 eV of the vacuum is left out.", "r²SCAN+rVV10": {"clean_slab_over_the_whole_zone": {"highest_filled": -7.73, "lowest_empty": -4.96}, "free_adsorbate": {"highest_filled": -6.41}, "clean_slab_on_the_mesh": {"highest_filled": -7.85, "lowest_empty": -4.96}, "with_the_adsorbate_on_the_mesh": {"highest_filled": -6.42, "lowest_empty": -5.08, "shares_of_those_on_the_adsorbate": [0.95, 0.0]}}, "HSE06": {"clean_slab_over_the_whole_zone": {"highest_filled": -8.46, "lowest_empty": -4.55}, "free_adsorbate": {"highest_filled": -7.02}, "clean_slab_on_the_mesh": {"highest_filled": -8.58, "lowest_empty": -4.55}, "with_the_adsorbate_on_the_mesh": {"highest_filled": -6.99, "lowest_empty": -4.7, "shares_of_those_on_the_adsorbate": [0.96, 0.0]}}}, "runs_below": "They are those on the slab with its adsorbate, and any that ran out of memory. The references' had like inputs, and are left out with their warnings. The first steps were stopped after six on purpose, which the DFT code can call a failure.", "run_times": ["relaxations with a learned potential, and not DFT (157 atoms): 42 s on one shared H100.", "search for poses with the learned potential PET-MAD-S 1.6.0 and D3 (157 atoms): 2,670 s on 16 vCPUs (AMD EPYC).", "r²SCAN+rVV10 first steps from several poses in the DFT code, 3 runs (157 atoms): 292 to 765 s each on 8 vCPUs (AMD EPYC).", "r²SCAN+rVV10 relaxation, 5 runs (157 atoms): 85 to 311 s each on 8 vCPUs (AMD EPYC).", "r²SCAN+rVV10 single point, 3 runs (157 atoms): 359 to 459 s each on 8 vCPUs (AMD EPYC).", "rev-vdW-DF2 and RPBE single points (157 atoms): 81 s on 8 vCPUs (AMD EPYC).", "HSE06 single point (157 atoms): 20 s on one H200.", "ωB97M-V single point (157 atoms): 29 s on one H200."]}